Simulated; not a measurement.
{"material": "amorphous Ta₃₃Ti₂₈Te₃₉ oxide", "family": "optical oxide films and glasses", "design": {"base": "Ta", "second": "Ti", "second_percent": 28, "third": "Te", "third_percent": 39, "fourth": null, "fourth_percent": 0}, "nominal_atomic_percent": {"O": 68.4, "Ta": 10.43, "Te": 12.32, "Ti": 8.85}, "method": "One cell of this glass, which learned potentials quenched from the melt and DFT then relaxed. One cell's values scatter about the glass's. Springs kept the hot anions from pairing. So fast a quench leaves more disorder than a real glass has, and the composition may really crystallise or unmix. VASP then calculated the cells in r²SCAN+rVV10 at one k-point, without spin. A cell counts as relaxed if no force is over 0.15 eV/Å. A learned potential proposes how the ions follow a strain or a field, and directions in which it slides are pinned. That can leave one cell's modulus a fifth too high. The moduli are Voigt's averages, an upper bound. Neighbours are counted within 1.32 times the cation's usual distance to its three nearest anions, and their means are over the cations. The mean bond length averages each kind of bond's median. The formation energy is from the elements' crystals and molecules, whose runs had their own cutoff and k-meshes, with no correction. The electrons' responses are plain r²SCAN's. The spectrum is of independent electrons on a finer mesh, with the empty bands raised by HSE06's shift. Tauc's line is fitted where α is 30,000 to 200,000 per cm, and no gap is given where it ends well below the cells' lowest transitions. The index is at 633 nm, from ε∞ in a finite field, with that spectrum's dispersion.", "check_against_measurements": {"summary": "Against measurements on dense films and bulk glasses of oxides and oxynitrides, this method's mean error, and its root-mean-square error in a change, were: density 1% low and 5% (45 cases); Young's modulus 18% low and 21% (29 cases); index 1% high and 3% (34 cases); dielectric constant κ 3% low and 37% (76 cases); Tauc gap 13% low and 23% (31 cases, and 1 with no value). Over amorphous materials of all sorts, they were 1% high and 2% for 50 bond lengths, and 1% high and 13% for 53 coordination numbers. No formation energy or thermal conductivity was compared.", "properties": {"density": {"bar": "met", "least_change_taken_as_resolved": "12%"}, "Young's modulus": {"bar": "missed, with an error in a change of 21% (23% among films), against a bar of 11% and 64% for predicting no change", "least_change_taken_as_resolved": "26%"}, "refractive index": {"bar": "missed, with an error in a change of 4.1% among films, against a bar of 3.5% and 19% for predicting no change", "least_change_taken_as_resolved": "7%"}, "dielectric constant κ": {"bar": "missed, with an error in a change of 37% (45% among films), against a bar of 15% and 90% for predicting no change", "least_change_taken_as_resolved": "57%"}, "Tauc gap": {"bar": "missed, with an error in a change of 23%, against a bar of 9% and 39% for predicting no change", "least_change_taken_as_resolved": "26%"}, "mean bond length": {"bar": "missed, with an error in a change of 2.7% among films, against a bar of 2% and 22% for predicting no change", "least_change_taken_as_resolved": "4%"}, "mean coordination number": {"bar": "missed, with an error in a change of 13% (15% among films), against a bar of 10% and 69% for predicting no change", "least_change_taken_as_resolved": "17%"}}}, "atoms_in_the_cell": {"O": 67, "Ta": 10, "Te": 12, "Ti": 9}, "density_g_per_cm3": 5.633, "youngs_modulus_gpa": 68.184, "mean_coordination": 5.194, "mean_bond_length_angstrom": 1.942, "formation_energy_ev_per_atom": -2.394, "static_dielectric_constant": 20.28, "refractive_index": 2.163, "tauc_gap_ev": 3.594, "bulk_modulus_gpa": 54.194, "shear_modulus_gpa": 26.422, "electronic_dielectric_constant": 4.435, "hse06_gap_between_levels_at_gamma_ev": 3.936, "failures": [], "structure_from_the_learned_potential": {"cubic_cell_side_angstrom": 11.182, "positions_angstrom": {"O": [[0.981, 3.43, 5.324], [1.612, 9.773, 11.017], [3.125, 6.573, 4.313], [9.452, 5.868, 4.939], [5.936, 7.592, 7.941], [0.022, 0.549, 9.427], [10.023, 8.18, 2.571], [2.725, 5.727, 1.983], [8.889, 2.282, 1.44], [0.356, 1.156, 0.779], [8.263, 6.282, 2.408], [2.147, 0.831, 4.259], [3.943, 4.793, 11.082], [6.868, 6.095, 10.354], [9.563, 6.899, 11.178], [4.261, 2.135, 2.604], [9.834, 10.371, 7.045], [5.116, 10.281, 8.751], [7.884, 10.689, 8.705], [10.451, 6.638, 7.362], [9.793, 5.075, 9.252], [1.019, 4.059, 0.177], [0.399, 3.172, 8.131], [10.418, 2.156, 3.272], [10.608, 10.836, 4.308], [3.56, 8.0, 2.27], [2.643, 8.992, 8.428], [2.278, 4.498, 9.19], [8.914, 10.713, 2.503], [4.398, 8.376, 5.963], [1.49, 3.042, 2.496], [6.142, 8.962, 1.903], [7.037, 6.342, 6.106], [10.42, 8.597, 5.281], [4.278, 2.745, 7.651], [5.272, 5.058, 8.469], [5.8, 6.99, 4.096], [1.539, 9.19, 3.466], [5.082, 2.612, 5.089], [10.237, 2.893, 10.537], [8.113, 10.71, 4.865], [4.665, 4.618, 3.248], [7.166, 4.324, 3.989], [10.287, 4.653, 1.758], [0.452, 1.131, 6.469], [8.965, 1.585, 5.579], [2.944, 7.299, 10.663], [7.126, 1.67, 3.453], [0.787, 6.983, 1.241], [2.687, 0.516, 9.128], [5.704, 6.448, 1.255], [6.204, 3.079, 1.296], [5.584, 0.21, 0.751], [3.867, 10.529, 2.681], [0.592, 6.424, 3.98], [1.529, 7.499, 6.297], [11.093, 8.632, 9.249], [6.231, 8.768, 10.485], [4.602, 2.414, 10.271], [7.848, 8.163, 4.466], [9.15, 1.67, 7.984], [8.31, 7.783, 8.863], [6.429, 1.086, 6.897], [6.996, 9.527, 6.727], [0.756, 6.324, 9.89], [7.6, 2.534, 10.077], [2.91, 0.937, 0.586]], "Ta": [[10.937, 2.852, 1.498], [8.114, 0.076, 6.76], [9.224, 9.29, 3.795], [2.239, 5.627, 0.102], [1.732, 7.329, 2.842], [4.033, 3.935, 9.356], [4.62, 6.434, 2.777], [8.877, 1.078, 3.623], [5.828, 3.087, 3.297], [10.086, 7.047, 9.21]], "Te": [[10.606, 2.743, 6.539], [7.861, 3.568, 0.422], [3.259, 6.874, 6.184], [0.202, 10.426, 6.011], [3.508, 10.607, 7.88], [9.408, 1.202, 9.843], [7.01, 6.078, 8.439], [2.004, 10.899, 2.661], [4.67, 9.713, 1.023], [7.099, 7.56, 0.554], [2.348, 2.836, 4.125], [5.908, 2.882, 6.748]], "Ti": [[0.181, 4.251, 9.575], [7.82, 6.029, 4.208], [1.649, 8.338, 9.862], [10.003, 6.467, 1.659], [6.348, 7.964, 5.801], [1.422, 0.36, 10.612], [6.731, 9.289, 8.713], [4.537, 1.695, 0.781], [10.854, 6.855, 5.618]]}}, "structure_relaxed_by_dft": {"cubic_cell_side_angstrom": 11.26, "positions_angstrom": {"O": [[1.411, 3.527, 5.511], [1.671, 10.391, 0.166], [3.242, 6.619, 4.184], [9.608, 6.155, 4.867], [5.948, 7.565, 7.903], [0.078, 0.536, 9.597], [9.966, 8.353, 2.4], [2.852, 5.818, 1.729], [9.132, 2.394, 1.799], [0.365, 1.606, 0.895], [8.241, 6.444, 2.31], [2.194, 0.985, 4.084], [3.24, 4.794, 10.298], [6.833, 6.055, 10.194], [9.663, 6.767, 11.13], [4.563, 2.004, 3.017], [10.059, 10.493, 7.069], [5.062, 10.376, 8.6], [7.912, 10.548, 8.748], [10.825, 6.732, 7.329], [9.615, 5.011, 9.156], [0.693, 4.275, 0.342], [0.135, 3.366, 7.931], [10.647, 2.395, 3.707], [10.753, 11.028, 4.256], [3.703, 8.042, 2.18], [2.422, 9.644, 8.65], [1.716, 2.782, 9.833], [9.018, 10.961, 2.533], [4.533, 8.424, 5.814], [1.641, 3.375, 2.726], [6.184, 8.9, 1.736], [7.268, 6.54, 6.065], [10.542, 8.774, 5.183], [4.441, 1.837, 7.904], [4.674, 4.159, 8.197], [5.942, 6.949, 3.984], [1.486, 9.202, 3.096], [5.347, 3.157, 5.526], [9.952, 2.731, 10.462], [8.317, 10.836, 4.914], [4.76, 4.573, 3.149], [7.388, 4.481, 3.996], [10.281, 4.84, 2.122], [0.542, 1.26, 6.408], [9.203, 1.587, 5.746], [2.449, 7.562, 10.668], [7.304, 1.764, 3.809], [0.688, 6.987, 1.275], [3.09, 0.819, 9.559], [5.671, 6.402, 1.05], [6.397, 2.97, 1.621], [5.529, 0.103, 0.848], [3.747, 10.54, 2.573], [0.721, 6.536, 4.003], [1.718, 7.835, 6.126], [11.186, 8.511, 9.65], [6.245, 8.716, 10.357], [4.746, 2.632, 10.815], [7.888, 8.353, 4.333], [8.982, 1.481, 8.218], [8.475, 7.505, 8.636], [6.607, 1.048, 6.74], [7.095, 9.547, 6.697], [0.675, 5.797, 9.666], [7.542, 1.884, 10.668], [2.919, 1.224, 1.033]], "Ta": [[11.143, 3.181, 1.928], [8.238, 0.067, 6.849], [9.327, 9.461, 3.738], [1.974, 5.739, 0.01], [1.82, 7.404, 2.77], [3.618, 3.052, 9.454], [4.725, 6.391, 2.689], [9.083, 1.175, 3.765], [6.05, 3.18, 3.679], [10.316, 6.869, 9.154]], "Te": [[10.889, 2.933, 6.134], [7.959, 3.294, 0.556], [3.341, 6.988, 6.062], [0.282, 10.634, 5.956], [3.474, 11.108, 7.984], [9.332, 0.924, 9.966], [7.153, 6.145, 8.322], [1.936, 11.144, 2.328], [4.602, 9.637, 1.048], [7.068, 7.508, 0.348], [2.669, 2.831, 4.207], [5.973, 2.832, 7.282]], "Ti": [[11.09, 3.999, 9.597], [7.957, 6.227, 4.113], [1.576, 9.045, 10.161], [10.013, 6.62, 1.588], [6.462, 8.093, 5.694], [1.377, 1.072, 10.679], [6.567, 9.348, 8.623], [4.731, 1.658, 1.188], [11.045, 7.053, 5.536]]}}, "run_times": ["melt and quench on the learned potential PET-MAD-S 1.6 (with VASP's single points, to correct its pressure), 6 runs (98 to 102 atoms): 5,882 to 12,008 s each on 4 vCPUs (AMD EPYC).", "r²SCAN+rVV10 relaxation in VASP, 6 runs (98 to 102 atoms): 475 to 2,236 s each on 16 vCPUs (AMD EPYC, Intel Xeon).", "r²SCAN response to a field in VASP, 4 runs (98 atoms): 1,284 to 3,488 s each on 16 vCPUs (AMD EPYC, Intel Xeon).", "r²SCAN+rVV10 force constants in VASP, 4 runs (98 atoms): 560 to 815 s each on 16 vCPUs (AMD EPYC).", "r²SCAN+rVV10 elastic constants in VASP, 6 runs (98 to 102 atoms): 814 to 1,244 s each on 16 vCPUs (AMD EPYC, Intel Xeon).", "HSE06 levels in VASP, 4 runs (98 atoms): 233 to 327 s each on 16 vCPUs (AMD EPYC, Intel Xeon).", "r²SCAN optical spectrum in VASP, 4 runs (98 atoms): 548 to 748 s each on 16 vCPUs (AMD EPYC, Intel Xeon)."]}